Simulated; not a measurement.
{"formula": "C10H11BrO3", "space_group": "Cc", "property": "effective masses", "method": {"name": "r²SCAN+rVV10 without spin–orbit coupling or phonons, as the bare bands' conductivity masses, averaged over each edge's carriers at 300 K", "program": "The DFT code and BoltzTraP2 26.3.1"}, "notes": ["A carrier's mass is the harmonic mean over directions.", "The distance to the next band is the least at one k-point, among the states within 0.1 eV of the edge.", "A density-of-states mass gives the effective density of states at 300 K, and can lie under the conductivity mass where a band isn't parabolic.", "Values are capped at 50 mₑ. A heavier mass is only rough, and the interpolation's noise can make it far too light.", "Coordinates of k are in the reciprocal axes of the conventional cell.", "The remaining notes are on the crystal's structure and ground state.", "In a crystal of molecules, the gap in r²SCAN+rVV10 was typically 35 to 45% narrower than by G₀W₀ in our tests."], "caution": "Some of these results are doubtful; see the notes after them.", "structure": {"cell": {"a": 4.989, "b": 24.707, "c": 7.859, "beta": 105.74}, "sites": [["C", "4a", 0, 0.0836, 0], ["C", "4a", 0.0548, 0.2468, 0.5728], ["C", "4a", 0.0327, 0.1276, 0.1146], ["C", "4a", 0.135, 0.084, 0.8661], ["C", "4a", 0.1555, 0.3982, 0.9397], ["C", "4a", 0.1995, 0.1716, 0.095], ["C", "4a", 0.2532, 0.4129, 0.7802], ["C", "4a", 0.2976, 0.263, 0.1334], ["C", "4a", 0.3032, 0.1268, 0.8467], ["C", "4a", 0.3372, 0.1707, 0.9623], ["H", "4a", 0.0014, 0.3659, 0.9123], ["H", "4a", 0.112, 0.2107, 0.5109], ["H", "4a", 0.0768, 0.4201, 0.6649], ["H", "4a", 0.11, 0.0498, 0.7767], ["H", "4a", 0.1226, 0.2751, 0.0219], ["H", "4a", 0.2284, 0.2595, 0.683], ["H", "4a", 0.3281, 0.3885, 0.0539], ["H", "4a", 0.3331, 0.2936, 0.2368], ["H", "4a", 0.3847, 0.4491, 0.8066], ["H", "4a", 0.4143, 0.1267, 0.7459], ["H", "4a", 0.3679, 0.4501, 0.5117], ["O", "4a", 0.2223, 0.2143, 0.2087], ["O", "4a", 0.4128, 0.3677, 0.7502], ["O", "4a", 0.5037, 0.212, 0.9388], ["Br", "4a", 0.4719, 0.0385, 0.5062]], "relaxed_in": "r²SCAN+rVV10", "starting_structure": "a measured one from the Crystallography Open Database"}, "values": {"electron_mass_mₑ": 19, "electron_masses_by_direction_mₑ": {"at 6° from c": 8.9, "at 6° from the normal to the bc plane": 27, "along b": "over 50"}, "electron_density_of_states_mass_mₑ": 13, "effective_density_of_conduction_states_at_300_K_per_cm3": 1.2e+21, "conduction_bottom_at": "Γ", "distance_to_the_next_conduction_band_eV": 0.0, "hole_mass_mₑ": 11, "hole_masses_by_direction_mₑ": {"at 4° from a": 4.5, "at 4° from the normal to the ab plane": 22, "along b": "over 50"}, "hole_density_of_states_mass_mₑ": 13, "effective_density_of_valence_states_at_300_K_per_cm3": 1.2e+21, "valence_top_at": "near k = (0.35, 0.09, −0.01)", "distance_to_the_next_valence_band_eV": 0.0}, "ground_state": {"method": "r²SCAN+rVV10", "program": "dft", "energy_above_hull_meV_per_atom": 249, "magnetic_order": "none"}, "notes_on_the_results": {"notes": ["Electrons, whose edge lies at Γ: 8.94 mₑ at 6° from c, 26.9 at 6° from the normal to the bc plane and 90 along b, with a harmonic mean of 18.7. Their density-of-states mass, with all bands and valleys, is 12.9 mₑ. At the edge's own wavevector, the next band lies 0.18 eV higher. Among the states within 0.1 eV of the edge, that vertical distance falls to zero.", "Holes, whose edge lies at a point near k = (0.35, 0.09, −0.01): 4.48 mₑ at 4° from a, 21.7 at 4° from the normal to the ab plane and 270 along b, with a harmonic mean of 11.0. Their density-of-states mass, with all bands and valleys, is 13.5 mₑ. At the edge's own wavevector, the next band lies 0.06 eV lower. Among the states within 0.1 eV of the edge, that vertical distance falls to zero.", "HSE06 puts the conduction bottom near k = (0.15, 0, −0.02), so the electrons' masses may differ from these.", "The remaining notes are on the crystal's structure and ground state.", "Its volume ends 7% smaller than in the measured structure from which it began. The calculation leaves out thermal and zero-point expansion."], "on_the_method": {"known_error": "We have no test on crystals of molecules or on bands as narrow as its electrons' and holes', whose masses depend strongly on the functional, and whose real carriers often hop as small polarons."}}, "run_times": {"this_property": ["r²SCAN+rVV10 single point with band energies, 6 runs (50 atoms, 36 k-points): from 12 s (bands at 2 k-points) to 76 s (bands at 320 k-points) on 16 vCPUs (AMD EPYC), summing to 4.5 min.", "BoltzTraP2, band interpolation and Boltzmann transport (50 atoms, 8 bands, 350 irreducible k-points): 5 s on 4 vCPUs (AMD EPYC).", "Together these used 72 vCPU-minutes."]}}